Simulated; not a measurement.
{"formula": "Li5BiO5", "space_group": "C2/m", "property": "Pockels effect", "method": {"name": "the symmetry of the structure as r²SCAN relaxed it, within 0.03 Å", "program": "dft", "known_error": "It is exact for that structure, but the relaxation can lose a weak distortion, and can't find one that the starting structure's symmetry forbids."}, "notes": ["The values leave out spin–orbit coupling.", "The remaining notes are on the crystal's structure and ground state.", "The gap in r²SCAN is typically 20 to 30% too narrow, by our tests."], "values": {"largest_r_pm_per_V": 0.0, "largest_n3r_pm_per_V": 0.0, "largest_n3r_over_the_permittivity_along_the_field_pm_per_V": 0.0}, "structure": {"cell": {"a": 9.83, "b": 4.196, "c": 5.944, "beta": 109.45}, "sites": [["Li", "2a", 0, 0, 0], ["Li", "4i", 0.2878, 0, 0.1564], ["Li", "4i", 0.3111, 0, 0.64], ["Bi", "2c", 0, 0, 0.5], ["O", "2d", 0, 0.5, 0.5], ["O", "4i", 0.1492, 0, 0.3212], ["O", "4i", 0.1642, 0, 0.8259]], "relaxed_in": "r²SCAN", "starting_structure": "a calculated one from the Materials Project"}, "ground_state": {"method": "r²SCAN", "program": "dft", "energy_above_hull_meV_per_atom": 0, "magnetic_order": "none"}, "notes_on_the_results": {"notes": ["It is zero, since the crystal has an inversion centre.", "The remaining notes are on the crystal's structure and ground state.", "The crystal's relaxation began in space group Cm with 11 atoms in the primitive cell, and ended within 0.03 Å of the higher symmetry of space group C2/m."]}}